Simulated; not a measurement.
{"formula": "Cu2TeS3", "space_group": "Cc", "property": "infrared spectrum", "method": {"name": "r²SCAN, from the harmonic vibrations at Γ and the Born charges", "program": "dft", "known_error": "In our tests of r²SCAN on 200 measured infrared and Raman lines of 41 crystals, half of the frequencies were within 1.6% and nine in ten within 7%, soft ones worst, but no intensity was compared with a measurement."}, "notes": ["By symmetry, the optical modes are 16A′ + 17A″, seen in both Raman and infrared spectra.", "Only a few kinds of bond are examined in naming a mode's motion, so it may also stretch others.", "The lines are at their harmonic, transverse frequencies. Stability away from Γ wasn't calculated. Intensities are areas, averaged over directions and for a mole of the formula as it's written. A relative one has the largest as 100. Brackets give the direction of the field that is absorbed. Only the main shares of the kinetic energy are given.", "The values leave out spin–orbit coupling.", "The remaining notes are on the crystal's structure and ground state.", "r²SCAN puts Cu's and Ag's filled d levels too high, so such a compound's gap is typically 0.6 to 1.1 eV too narrow, and can close."], "caution": "Some of these results are doubtful; see the notes after them.", "structure": {"cell": {"a": 6.412, "b": 10.98, "c": 7.232, "beta": 108.11}, "sites": [["Cu", "4a", 0, 0.0588, 0], ["Cu", "4a", 0.0409, 0.2603, 0.5118], ["Te", "4a", 0.0145, 0.3691, 0.975], ["S", "4a", 0.3651, 0.058, 0.04], ["S", "4a", 0.4012, 0.3977, 0.1589], ["S", "4a", 0.4087, 0.281, 0.6783]], "relaxed_in": "r²SCAN", "starting_structure": "a calculated one from the Alexandria database"}, "values": {"infrared_active_lines": 33, "strongest_line_cm-1": 210, "its_intensity_km_per_mol": 227, "total_intensity_km_per_mol": 1069, "highest_polar_longitudinal_frequency_cm-1": 339, "lines": [{"frequency_cm-1": 45, "symmetry": "A″ (∥ b)", "relative_intensity": 0, "raman_active": true, "kinetic_energy": "Te 57%, Cu 26%, S 17%"}, {"frequency_cm-1": 56, "symmetry": "A′ (⊥ b)", "relative_intensity": 2, "raman_active": true, "kinetic_energy": "Cu 67%, Te 17%, S 15%"}, {"frequency_cm-1": 61, "symmetry": "A″ (∥ b)", "relative_intensity": 0, "raman_active": true, "kinetic_energy": "Cu 85%"}, {"frequency_cm-1": 63, "symmetry": "A′ (⊥ b)", "relative_intensity": 1, "raman_active": true, "kinetic_energy": "Cu 66%, S 19%, Te 15%"}, {"frequency_cm-1": 77, "symmetry": "A″ (∥ b)", "relative_intensity": 4, "raman_active": true, "kinetic_energy": "Cu 61%, Te 30%"}, {"frequency_cm-1": 78, "symmetry": "A′ (⊥ b)", "relative_intensity": 0, "raman_active": true, "kinetic_energy": "Cu 67%, Te 23%"}, {"frequency_cm-1": 81, "symmetry": "A″ (∥ b)", "relative_intensity": 0, "raman_active": true, "kinetic_energy": "Cu 79%, Te 16%"}, {"frequency_cm-1": 81, "symmetry": "A′ (⊥ b)", "relative_intensity": 4, "raman_active": true, "kinetic_energy": "Cu 48%, Te 33%, S 18%"}, {"frequency_cm-1": 93, "symmetry": "A″ (∥ b)", "relative_intensity": 2, "raman_active": true, "kinetic_energy": "Cu 53%, Te 36%"}, {"frequency_cm-1": 93, "symmetry": "A′ (⊥ b)", "relative_intensity": 0, "raman_active": true, "kinetic_energy": "Cu 61%, Te 23%, S 16%"}, {"frequency_cm-1": 107, "symmetry": "A′ (⊥ b)", "relative_intensity": 3, "raman_active": true, "kinetic_energy": "Cu 76%, Te 17%"}, {"frequency_cm-1": 114, "symmetry": "A″ (∥ b)", "relative_intensity": 1, "raman_active": true, "kinetic_energy": "Cu 63%, S 22%, Te 16%"}, {"frequency_cm-1": 127, "symmetry": "A″ (∥ b)", "relative_intensity": 2, "raman_active": true, "kinetic_energy": "Cu 60%, S 25%"}, {"frequency_cm-1": 129, "symmetry": "A′ (⊥ b)", "relative_intensity": 5, "raman_active": true, "kinetic_energy": "Cu 41%, Te 38%, S 21%"}, {"frequency_cm-1": 132, "symmetry": "A″ (∥ b)", "relative_intensity": 0, "raman_active": true, "kinetic_energy": "Cu 50%, Te 43%"}, {"frequency_cm-1": 146, "symmetry": "A′ (⊥ b)", "relative_intensity": 30, "raman_active": true, "kinetic_energy": "S 55%, Cu 30%, Te 15%"}, {"frequency_cm-1": 159, "symmetry": "A″ (∥ b)", "relative_intensity": 2, "raman_active": true, "kinetic_energy": "S 63%, Cu 34%"}, {"frequency_cm-1": 206, "symmetry": "A′ (⊥ b)", "relative_intensity": 24, "raman_active": true, "kinetic_energy": "S 81%, Cu 17%", "motion": "stretches Cu–S"}, {"frequency_cm-1": 210, "symmetry": "A″ (∥ b)", "relative_intensity": 100, "raman_active": true, "kinetic_energy": "S 74%, Cu 18%", "motion": "stretches Cu–S"}, {"frequency_cm-1": 215, "symmetry": "A″ (∥ b)", "relative_intensity": 3, "raman_active": true, "kinetic_energy": "S 86%", "motion": "stretches Cu–S"}, {"frequency_cm-1": 229, "symmetry": "A′ (⊥ b)", "relative_intensity": 9, "raman_active": true, "kinetic_energy": "S 79%, Cu 17%", "motion": "stretches Cu–S"}, {"frequency_cm-1": 238, "symmetry": "A′ (⊥ b)", "relative_intensity": 26, "raman_active": true, "kinetic_energy": "S 77%, Cu 21%", "motion": "stretches Cu–S"}, {"frequency_cm-1": 247, "symmetry": "A″ (∥ b)", "relative_intensity": 0, "raman_active": true, "kinetic_energy": "S 91%", "motion": "stretches Cu–S"}, {"frequency_cm-1": 250, "symmetry": "A′ (⊥ b)", "relative_intensity": 7, "raman_active": true, "kinetic_energy": "S 95%", "motion": "stretches Cu–S"}, {"frequency_cm-1": 261, "symmetry": "A″ (∥ b)", "relative_intensity": 12, "raman_active": true, "kinetic_energy": "S 91%", "motion": "stretches Cu–S"}, {"frequency_cm-1": 267, "symmetry": "A′ (⊥ b)", "relative_intensity": 16, "raman_active": true, "kinetic_energy": "S 83%", "motion": "stretches Cu–S"}, {"frequency_cm-1": 287, "symmetry": "A″ (∥ b)", "relative_intensity": 0, "raman_active": true, "kinetic_energy": "S 92%", "motion": "stretches Cu–S"}, {"frequency_cm-1": 296, "symmetry": "A″ (∥ b)", "relative_intensity": 22, "raman_active": true, "kinetic_energy": "S 88%", "motion": "stretches Te–S"}, {"frequency_cm-1": 299, "symmetry": "A′ (⊥ b)", "relative_intensity": 59, "raman_active": true, "kinetic_energy": "S 89%", "motion": "stretches Te–S"}, {"frequency_cm-1": 307, "symmetry": "A′ (⊥ b)", "relative_intensity": 30, "raman_active": true, "kinetic_energy": "S 88%", "motion": "stretches Te–S"}, {"frequency_cm-1": 318, "symmetry": "A″ (∥ b)", "relative_intensity": 89, "raman_active": true, "kinetic_energy": "S 90%", "motion": "stretches Te–S"}, {"frequency_cm-1": 325, "symmetry": "A′ (⊥ b)", "relative_intensity": 18, "raman_active": true, "kinetic_energy": "S 91%", "motion": "stretches Te–S"}, {"frequency_cm-1": 339, "symmetry": "A″ (∥ b)", "relative_intensity": 0, "raman_active": true, "kinetic_energy": "S 90%", "motion": "stretches Te–S"}]}, "ground_state": {"method": "r²SCAN", "program": "dft", "energy_above_hull_meV_per_atom": 57, "magnetic_order": "none"}, "notes_on_the_results": {"notes": ["The second strongest line, at 318 cm⁻¹, is 89% as strong as the strongest, so a small error could make them change places.", "The Born charges, as means over directions and each element's atoms, are 0.66 for Cu, 2.98 for Te and −1.44 for S. A line's dipole needn't follow from the mean Born charges, since their principal values run from 0.40 to 0.93 for Cu, from 1.38 to 4.48 for Te and from −3.07 to −0.50 for S."]}, "run_times": {"this_property": ["r²SCAN DFPT Γ-point phonons, permittivity and Born charges with their ground state (12 atoms, 100 k-points, further k-points of its own for the field's response): 2.6 min on 16 vCPUs (Intel Xeon)."]}}